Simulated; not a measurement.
{"material": "amorphous C₄₃H₃₂Si₁₅B₁₀ at 2.327 g/cm³", "nominal_atomic_percent": {"B": 10.0, "C": 43.0, "H": 32.0, "Si": 15.0}, "how_its_cells_were_made": "Learned potentials (NEPs) cooled 6 melts of about 129 atoms (starting temperature 3900 to 4000 K) at 8.5 to 140 K/ps, at the stated density. Of several coolings of each, the amorphous one of lowest energy was annealed by the learned potential PET-MAD. The amorphous ones were 6 from the NEP fitted to PBEsol. VASP, in r²SCAN+rVV10 without spin, then relaxed each glass's atoms at 0 K. Springs hindered gas molecules from forming while it was hot. The density is an input. So fast a quench leaves far more dangling bonds than a real film has, and the composition may really crystallise or unmix.", "cell": "Number 6 of 6. One cell's values scatter about the glass's.", "atoms_in_the_cell": {"B": 13, "C": 55, "H": 41, "Si": 19}, "structure": {"method": "A learned potential's quench, last relaxed in r²SCAN+rVV10 by our DFT code.", "cubic_cell_side_angstrom": 9.94, "positions_angstrom": {"B": [[4.05, 6.27, 4.22], [8.59, 3.08, 1.04], [6.4, 3.67, 9.82], [2.37, 5.12, 0.82], [7.01, 4.12, 2.52], [3.72, 8.53, 5.43], [9.94, 5.85, 6.88], [9.58, 9.45, 6.71], [9.3, 0.89, 4.49], [6.91, 8.87, 6.53], [7.86, 7.18, 6.83], [5.29, 4.2, 4.61], [7.95, 1.36, 6.6]], "C": [[1.94, 4.24, 4.71], [5.39, 2.64, 9.22], [6.67, 8.78, 2.97], [8.89, 6.18, 0.7], [2.3, 3.95, 3.22], [2.2, 5.28, 2.45], [1.93, 1.58, 6.16], [3.93, 6.04, 8.95], [0.98, 6.33, 5.06], [9.44, 4.7, 5.9], [4.86, 2.97, 7.81], [2.99, 9.26, 4.23], [6.28, 0.41, 1.24], [8.16, 5.03, 3.26], [0.12, 2.9, 1.01], [3.94, 5.42, 7.52], [8.96, 6.64, 7.75], [7.81, 2.52, 7.59], [9.78, 4.83, 3.33], [8.65, 9.29, 1.44], [3.92, 4.99, 0.22], [3.44, 8.91, 6.87], [3.14, 0.76, 9.09], [1.23, 6.59, 6.38], [7.62, 0.1, 0.6], [3.52, 1.62, 2.02], [3.27, 6.34, 2.91], [6.27, 4.8, 5.74], [1.68, 6.25, 9.85], [8.13, 8.36, 2.61], [5.34, 9.22, 0.88], [3.63, 3.88, 7.51], [6.0, 6.77, 1.4], [9.9, 9.54, 5.19], [2.85, 3.85, 9.94], [7.92, 7.26, 5.26], [5.62, 8.16, 1.94], [4.42, 2.83, 4.85], [0.8, 1.6, 0.57], [8.05, 1.61, 5.07], [6.73, 4.88, 8.84], [1.38, 8.65, 1.63], [4.72, 7.31, 5.09], [0.77, 9.27, 7.79], [0.88, 7.05, 3.82], [7.27, 3.5, 1.14], [2.74, 7.03, 9.1], [2.44, 3.77, 8.47], [8.05, 9.81, 7.11], [6.45, 7.58, 7.38], [0.42, 1.38, 3.44], [0.49, 4.9, 4.78], [6.48, 0.33, 2.73], [0.78, 5.97, 2.72], [5.48, 4.23, 2.97]], "H": [[4.29, 9.48, 0.93], [7.2, 0.96, 4.79], [4.18, 5.13, 4.72], [8.08, 1.02, 0.22], [5.63, 0.74, 3.29], [1.89, 2.84, 8.3], [9.38, 7.49, 8.3], [4.64, 2.49, 0.05], [8.0, 9.76, 8.19], [2.89, 9.76, 9.6], [8.75, 3.07, 7.59], [4.75, 2.02, 7.29], [3.05, 5.83, 7.03], [9.35, 3.68, 6.23], [5.51, 8.86, 9.8], [2.77, 1.11, 2.64], [9.27, 5.23, 1.09], [9.1, 8.64, 0.68], [3.09, 7.87, 9.72], [4.25, 8.67, 7.55], [4.2, 0.69, 8.92], [7.35, 0.93, 2.98], [7.71, 2.18, 8.62], [9.34, 4.3, 8.86], [5.08, 2.01, 5.14], [7.84, 2.61, 4.69], [7.42, 9.43, 9.66], [0.93, 1.97, 6.43], [2.04, 8.9, 0.8], [6.49, 7.73, 8.47], [0.53, 3.76, 0.46], [1.04, 5.74, 9.13], [0.45, 1.31, 9.51], [1.73, 4.54, 8.17], [3.78, 9.81, 3.71], [5.96, 1.4, 0.97], [0.41, 9.33, 8.82], [5.87, 1.67, 9.13], [2.56, 5.12, 4.94], [4.71, 8.06, 2.51], [4.31, 0.92, 1.87]], "Si": [[2.0, 7.82, 7.49], [0.33, 0.27, 1.84], [6.44, 3.81, 7.29], [8.45, 5.47, 9.03], [4.68, 5.55, 1.93], [1.55, 0.46, 4.69], [2.34, 0.37, 7.48], [5.34, 6.27, 6.52], [0.57, 6.97, 1.12], [2.31, 7.98, 3.09], [9.24, 8.09, 4.2], [0.63, 3.16, 2.8], [3.97, 3.03, 3.09], [6.35, 8.21, 4.74], [7.86, 5.37, 5.05], [2.66, 2.02, 0.44], [7.76, 6.53, 2.05], [2.94, 3.11, 5.87], [5.64, 6.09, 9.62]]}}, "density": {"method": "It's an input.", "g_per_cm3": 2.33}, "pressure": {"method": "The static pressure at that density, in r²SCAN+rVV10 by our DFT code.", "known_error": "It was within 1.5 GPa of VASP's in 19 films. It depends on the quench, and isn't a prediction of a deposited film's stress.", "gpa": 6.1}, "thermal_conductivity": {"method": "Calculated by the harmonic theory of Allen and Feldman, in r²SCAN+rVV10 without spin, by our plane-wave PAW DFT code. That relaxed the cell's atoms again at its volume, to 0.003 eV/Å, and found its force constants by perturbation theory, at 500 eV and the k-point (¼, ¼, ¼). They were interpolated to 4×4×4 wavevectors, with the long-ranged forces of the Born charges. A mode's diffusivity sums its couplings to the others by the heat flux, and we gave that sum's delta function a Gaussian's standard deviation of 2.2 meV, which is four spacings of the lower half of the modes. The modes have Bose–Einstein statistics, and the structure is frozen at every temperature. Anharmonicity, the long free paths of sound waves, any electrons' heat and a film's interfaces are left out.", "known_error": "It failed its check, and can read far too low. For 17 films of silicon nitride, silicon and carbon at room temperature, it gave a median 0.7 of the measured value, and 0.4 to 1.0 for eight in ten. It told them apart no better than one constant does. Hydrogenated silicon came out at a third of the measured value, and a bulk diamond-like carbon at under a tenth. Three carbon films read 0.8 to 1.5 at room temperature, and 0.4 to 0.9 at 100 K.", "cautions": ["Some of these results are doubtful; see the notes after them."], "at_300_k_w_per_m_k": 0.98, "along_x_y_and_z_at_300_k_w_per_m_k": [1.0, 0.903, 1.03], "by_temperature_w_per_m_k": {"100 K": 0.366, "150 K": 0.586, "200 K": 0.755, "250 K": 0.883, "300 K": 0.98, "400 K": 1.11, "500 K": 1.19, "600 K": 1.24}, "notes_on_the_results": {"cautions": ["In this cell, halving or doubling the Gaussian changes the value at 100 K by 20%."]}}, "dielectric_response": {"method": "Perturbation theory in r²SCAN+rVV10 by our DFT code, on a shifted 2×2×2 mesh, with the ions' part from the harmonic modes at Γ. One soft mode can dominate that part in a cell.", "known_error": "These weren't checked against measurements, and defect levels in a quenched cell's gap can inflate them. In 16 cells the electronic constant was a median 7% above that of a method in VASP, and the static one 11%.", "electronic_dielectric_constant": 5.42, "static_dielectric_constant": 7.11, "mean_born_charges_e": {"B": 1.42, "C": -1.18, "H": -0.02, "Si": 2.49}}, "run_times": ["r²SCAN+rVV10 relaxation, perturbation theory with a field and Allen–Feldman sums in our DFT code (128 atoms): 645 s on 16 vCPUs (AMD EPYC)."]}